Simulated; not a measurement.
{"formula": "MnSnF6", "space_group": "R-3", "property": "band gap", "method": {"name": "HSE06, without phonons or spin–orbit coupling, but for the values that name the coupling", "program": "dft"}, "notes": ["Whether the gap is direct is judged in the zone of the magnetic cell, which is twice as large as the crystal's primitive cell and folds its bands.", "Excitations within a partly filled d shell can absorb light far below this gap.", "That is with the moments along c, and is only an estimate, since a magnet's band edges may be other states in the two methods.", "The remaining notes are on the crystal's structure and ground state.", "r²SCAN+U can choose the wrong magnetic order, or give one to a crystal that really has none."], "structure": {"cell": {"a": 5.292, "c": 14.322}, "sites": [["Mn", "3a", 0, 0, 0], ["Sn", "3b", 0, 0, 0.5], ["F", "18f", 0.0119, 0.3845, 0.2468]], "relaxed_in": "r²SCAN+U (U = 1.7 eV on Mn)", "starting_structure": "a calculated one from the Open Quantum Materials Database"}, "values": {"band_gap_eV": 4.07, "gap_type": "direct", "least_direct_gap_eV": 4.07, "band_gap_with_spin_orbit_eV": 4.07, "sizes_of_the_largest_moments_within_atomic_spheres_μB": {"Mn": 4.29}}, "ground_state": {"method": "r²SCAN+U", "program": "dft", "energy_above_hull_meV_per_atom": 0, "band_gap_eV": 3.0, "band_gap_with_spin_orbit_eV": 3.0, "magnetic_order": "antiferromagnetic"}, "notes_on_the_results": {"notes": ["Spin–orbit coupling doesn't change the gap in r²SCAN+U on this structure, and so is taken not to change HSE06's.", "The remaining notes are on the crystal's structure and ground state.", "The crystal's relaxation began in space group P-1 with 8 atoms in the primitive cell, and ended within 0.03 Å of the higher symmetry of space group R-3."], "on_the_method": {"known_error": "We have no test on such salts of divalent manganese, and in our tests on ten ionic halides without moments, to which it gave 4 to 6 eV, HSE06 was 1.1 to 2.6 eV narrower than the measured band gap."}}, "run_times": {"this_property": ["HSE06 single point with band energies (16 atoms, 36 k-points, bands at 6 k-points, spin-polarised): 38 s on 16 vCPUs (AMD EPYC)."]}}